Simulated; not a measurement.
{"formula": "BaCuUS4", "space_group": "P2_1/m", "property": "Bader charges", "method": {"name": "r²SCAN, with Bader's analysis of the density", "program": "our DFT code", "known_error": "In our tests on over 100 crystals, our DFT code's and VASP's mean charges of an element differed by 0.01 e in the median, and by about 0.3 e at most, in perchlorates, where our DFT code's match a calculation with all the electrons."}, "notes": ["Sites are numbered by element in the order of the structure's list, and are given only where an element's atoms differ by 0.05 e or more.", "A Bader charge is not an oxidation state: in a salt it's usually smaller, and in an alloy it also counts how the atoms share the space.", "Our own script averages the atoms' charges, and gives any maximum of the density on a bond between two like atoms of a non-metal or metalloid to those atoms.", "Electrons between the atoms, as in an electride, count as an atom's unless the density has a maximum there.", "The values leave out spin–orbit coupling.", "The remaining notes are on the crystal's structure and ground state.", "A partly filled 5f shell has several states in r²SCAN, and a calculation can end in one that is up to 0.1 eV per atom above the lowest, with another gap and another ranking of the magnetic orders.", "The ground state's moments on uranium are the spins alone, without the orbital moments that spin–orbit coupling brings. The real moments on uranium, and their order, may be quite different, or they may vanish.", "r²SCAN puts the filled 5f levels of uranium too high and the empty ones too low, which can close a gap.", "The ground state's band edges weren't searched for again with spin–orbit coupling, so its gap with that may be too wide. The ground state's two gaps alone don't show whether spin–orbit coupling has inverted the bands.", "r²SCAN can give a metal moments that are too large, or that the real one lacks, and can choose the wrong order."], "caution": "The crystal's structure or ground state is in some doubt; see the notes after the results.", "values": {"mean_charges_e": {"Ba": 1.5, "Cu": 0.51, "U": 2.12, "S": -1.03}, "charges_of_unlike_sites_e": {"S1": -1.1, "S2": -1.17, "S3": -0.93}, "mean_basin_volumes_Å3": {"Ba": 26.0, "Cu": 12.1, "U": 19.2, "S": 25.7}}, "structure": {"cell": {"a": 6.659, "b": 5.87, "c": 8.6, "beta": 107.84}, "sites": [["Ba", "2e", 0.2584, 0.25, 0.0613], ["Cu", "2e", 0.7648, 0.25, 0.6788], ["U", "2e", 0.2596, 0.25, 0.5604], ["S", "2e", 0.5675, 0.25, 0.4145], ["S", "2e", 0.5662, 0.25, 0.8511], ["S", "4f", 0.0181, 0.5147, 0.7154]], "relaxed_in": "r²SCAN", "starting_structure": "a calculated one from the Alexandria database"}, "ground_state": {"method": "r²SCAN", "program": "our DFT code", "energy_above_hull_meV_per_atom": 34, "magnetic_order": "antiferromagnetic"}, "notes_on_the_results": {"notes": ["The remaining notes are on the crystal's structure and ground state.", "Against the structure on which the magnetic orders were first compared, the lowest one's relaxation strains the crystal by up to 1.4%.", "The ground state's bands, in r²SCAN, touch or overlap only slightly, and that functional can close a real gap."]}, "run_times": {"this_property": ["Our DFT code, r²SCAN single point with Bader charges, with its SCF unconverged (28 atoms, 168 k-points, spin-polarised): 15 min on 16 vCPUs (Intel Xeon).", "Our DFT code, r²SCAN single point with Bader charges (28 atoms, 168 k-points, spin-polarised): 26 min on 32 vCPUs (Intel Xeon).", "Together these used 18 vCPU-hours."]}}